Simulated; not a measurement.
{"formula": "PdGe", "space_group": "P6_3/mmc", "property": "optical response and colour of a metal", "method": {"name": "r²SCAN", "program": "dft", "known_error": "In our tests on 21 metals, its reflectance near 633 nm missed the measured one by 4 percentage points in the median, but by 19 to 28 in copper, TiN and AuAl₂, and in an earlier test by 38 in VN."}, "notes": ["The spectrum is that of independent particles, without local fields or spin–orbit coupling. The free electrons' damping isn't calculated, but taken as 0.1 eV. The transitions between bands are smeared by 0.1 eV, and their lifetimes, which would smooth peaks and dips, are left out.", "The lowest plasmon is taken as the first energy at which ε₁ rises through zero with an ε₂ under 2, or under 5 if that zero is sharp. The strongest peak of energy loss can lie far higher. Over 8 eV ε₁ often grazes zero, so the plasmon can be many eV wide, and another zero could have counted. Its energy hasn't been tested against measurement."], "structure": {"cell": {"a": 3.691, "c": 5.71}, "sites": [["Pd", "2a", 0, 0, 0], ["Ge", "2c", "1/3", "2/3", 0.25]], "relaxed_in": "r²SCAN", "starting_structure": "a calculated one from the Open Quantum Materials Database"}, "values": {"unscreened_plasma_energy_of_free_electrons_eV": 7.15, "least_unscreened_plasma_energy_over_polarisations_eV": 6.74, "polarisation_of_plasmon_and_onset": "none, as they are those of the mean ε", "lowest_plasmon_eV": 16.66, "interband_onset_eV": null, "reflectance_percent": {"450 nm": 58, "550 nm": 60, "633 nm": 60, "650 nm": 61}, "permittivity_at_633_nm": {"ε1": -7.9, "ε2": 12}, "interband_ε2": {"0.5 eV": 34, "0.75 eV": 30, "1 eV": 29, "1.25 eV": 22, "1.5 eV": 15, "2 eV": 11, "3 eV": 8.2, "5 eV": 8.9}, "plasmonic_quality_−ε1/ε2_at_633_nm": 0.65, "colour_CIELAB": {"L*": 82, "a*": -1, "b*": 2, "C*": 2}, "sunlight_absorbed_by_an_opaque_piece_percent": 31, "daylight_through_a_10_nm_film_percent": 29, "width_of_hyperbolic_range_eV": 0.0, "absorption_of_a_small_sphere_in_water_um2_per_um3": {"400 to 700 nm": 21, "700 to 1350 nm": 6.2}, "mean_interband_ε2_from_800_to_2500_nm": 26}, "ground_state": {"method": "r²SCAN", "program": "dft", "energy_above_hull_meV_per_atom": 98, "magnetic_order": "none"}, "notes_on_the_results": {"notes": ["A reflectance is a flat surface's at normal incidence, and the colour is that of its mirror reflection in daylight. They and ε are means over polarisations. The film is free-standing, and the sunlight is AM1.5G. The sphere is far smaller than the wavelength, and a value for a range is a mean over photon energy.", "The crystal is so anisotropic that the film is calculated from the whole tensor of ε, and not from its mean. The film's value is the daylight that passes through flat grains which are much wider than the wavelength, averaged over all their orientations, for unpolarised light that falls face on. A single crystal 10 nm thick would pass 26 to 31%, depending on its orientation. A film whose grains are far smaller than its thickness would pass 29%, by Bruggeman's effective medium. We haven't tested either model of the grains against a measured film, and grains of a size between them can give a value outside both.", "The free electrons' plasma energy is 7.15 eV (7.4 across c and 6.7 along c). The mean ε₁ first rises through zero at 3.58 eV, but with an ε₂ of 8.0 that is too damped to count as a plasmon. The lowest zero that is sharp, or has little loss, is the plasmon at 16.66 eV.", "The mean ε₂ of the transitions between bands is already over 1 at 0.3 eV, the lowest energy that is looked at, so no onset is given. A clear window, in which it stays under 1 just above the plasmon, is looked for only where the plasmon lies under 5 eV.", "At 633 nm, by axis, ε is −15 + 14i across c and 6.4 + 9.1i along c. Depending on the polarisation, it reflects 74% across c and 34% along c, a contrast of 39 points by the unrounded values.", "Between 0.5 and 5 eV, a small sphere of it in water absorbs with its most prominent peak at 1.55 eV, where its cross-section for each volume is 15 μm² per μm³ and ε is −3.5 + 4.5i for the polarisation that absorbs most. By 5 eV that cross-section has risen further, to 57. The sphere's plasmon needs ε₁ near −3.5 and a small ε₂.", "From 3.36 eV to 4.94 eV, ε₁ is negative for one polarisation and positive for another, and that is the widest of several such stretches. But to count as hyperbolic it has to be larger in size than ε₂ in both, and no such range is 0.05 eV wide. Within that stretch it comes nearest at 3.51 eV, where ε is −0.86 + 7.7i across c and 1.0 + 8.5i along c.", "The remaining notes are on the crystal's structure and ground state.", "The crystal lies 98 meV per atom above another structure of this formula, a measured one (COD 1541126) in space group Pnma."]}, "run_times": {"this_property": ["r²SCAN single point with independent-particle optics (4 atoms, 1,152 k-points, 65 bands, k·p interpolation between the k-points): 56 s on 4 vCPUs (AMD EPYC)."]}}